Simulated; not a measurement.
{"formula": "Li2SO4", "space_group": "Cmcm", "property": "band gap", "method": {"name": "HSE06, without phonons or spin–orbit coupling, but for the values that name the coupling", "program": "dft"}, "notes": ["Coordinates of k are in the reciprocal axes of the conventional cell.", "The remaining notes are on the crystal's structure and ground state.", "A real form can lie above another if it is made at high pressure or temperature. DFT can also misrank two forms, as r²SCAN puts rutile above anatase, and hcp Co above bcc."], "values": {"band_gap_eV": 8.31, "gap_type": "indirect", "valence_top_at": "zone-boundary point k = (0, 1, 0)", "conduction_bottom_at": "Γ", "least_direct_gap_eV": 8.63, "least_direct_gap_at": "Γ", "band_gap_with_spin_orbit_eV": 8.31}, "structure": {"cell": {"a": 5.483, "b": 8.121, "c": 6.1}, "sites": [["Li", "4a", 0, 0, 0], ["Li", "4c", 0, 0.3271, 0.25], ["S", "4c", 0, 0.6467, 0.25], ["O", "8f", 0, 0.2484, 0.5535], ["O", "8g", 0.2181, 0.5369, 0.25]], "relaxed_in": "r²SCAN", "starting_structure": "a calculated one from the Materials Project"}, "ground_state": {"method": "r²SCAN", "program": "dft", "energy_above_hull_meV_per_atom": 35, "band_gap_eV": 7.1, "magnetic_order": "none"}, "notes_on_the_results": {"notes": ["Spin–orbit coupling doesn't change the gap in r²SCAN on this structure, and so is taken not to change HSE06's.", "The remaining notes are on the crystal's structure and ground state.", "The crystal lies 35 meV per atom above another structure of this formula, a measured one (COD 2106816) in space group P2_1/c."], "on_the_method": {"known_error": "In our tests on 19 crystals other than halides to which it gave over 6 eV, HSE06 missed the measured gap, mostly an edge of absorption, by 0.65 eV on average, and was usually too narrow."}}, "run_times": {"this_property": ["HSE06 single point with band energies (14 atoms, 45 k-points, bands at 4 k-points): 9 s on 16 vCPUs (AMD EPYC).", "r²SCAN+SOC single point with band energies (14 atoms, 60 k-points, with a search for the band edges over many further k-points): 10 s on 16 vCPUs (AMD EPYC).", "Together these used 5.1 vCPU-minutes.", "Of these, the runs added for a study of the band edges with spin–orbit coupling (methods run: r²SCAN+SOC) used 2.7 vCPU-minutes.", "A calculation may also rest on runs that weren't added for it."]}}